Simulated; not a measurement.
{"formula": "EuSe", "space_group": "Fm-3m", "property": "the elastic constants, and the bulk, shear and Young's moduli", "method": {"name": "small strains, starting from the crystal as relaxed in revPBE", "program": "our DFT code", "run_in": "revPBE", "as_run": ["Our DFT code strained the relaxed crystal, in revPBE."], "in_general": "The cell is strained slightly along each independent direction, its atoms are relaxed, and the elastic constants are read from the stresses, in the ground state's own method and magnetic order. The moduli are Hill's means for a dense polycrystal at 0 K. They say how a perfect crystal gives at first, and nothing of when it yields or breaks. Our DFT code, VASP or ABINIT gives the forces and stresses, and our own scripts fit the constants to them. Outside our DFT code they also relax the atoms, and they correct VASP's stress for its cutoff.", "caveats": ["The ground state's runs didn't search the filling of the open d or f shell, so a state of lower energy, perhaps with a gap, may have been missed."]}, "notes": ["Our DFT code strained the relaxed crystal, in revPBE."], "values": {"bulk_modulus_in_GPa": 39, "shear_modulus_in_GPa": 29, "Young's_modulus_in_GPa": 70}, "structure": {"cell": {"a": 6.186}, "sites": [["Eu", "4a", 0, 0, 0], ["Se", "4b", 0.5, 0.5, 0.5]], "relaxed_in": "revPBE", "starting_structure": "a measured one from the Crystallography Open Database"}, "notes_on_the_results": {"notes": ["Elastic constants in GPa (atoms relaxed under strains of about 2%): C₁₁ = 98.8, C₁₂ = 9.1, C₄₄ = 22.0.", "A polycrystal, by Hill's mean: bulk modulus 39.0 GPa, shear modulus 29.4 GPa, Young's modulus 70.4 GPa, Poisson's ratio 0.20."]}, "run_times": {"this_calculation": ["Our DFT code, revPBE relaxation in a fixed cell for the elastic constants, 2 runs (2 atoms, 19×19×19 k-mesh, spin-polarised, 1 step): 14 to 25 s each on 16 vCPUs (Intel Xeon).", "Our DFT code, revPBE relaxation in a fixed cell for the elastic constants (2 atoms, 19×19×19 k-mesh, spin-polarised, 1 step): 11 s on 4 vCPUs (Intel Xeon).", "Together these used 11 vCPU-minutes."]}}